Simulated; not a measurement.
{"series": "recombinative desorption, as the crystal changes (reaction: C₂H₅* + H* → C₂H₆(g); face: (000-1); cover of the other sites: H; at two neighbouring top atoms (N–C₂H₅ and N–H), with one top atom in four uncovered)", "what_changes": "the crystal", "about": "These values are gathered from the members' own records, and the series may have further members that aren't given here. A pair of members is compared in the methods that have both. The methods disagree on it if two put it in opposite orders, each by more than any stated margin, and it's otherwise too close to tell if one is within that margin. Signs are counted likewise. A percentage is null where the mean size is within the margin. Agreement between methods doesn't show that they're right.", "quantities": [{"quantity": "the barrier from the lowest earlier minimum on the surface to the saddle, in eV", "methods_and_checks": ["Plane-wave PAW DFT on slabs in the DFT code, with no zero-point terms. A learned potential proposed the structures, r²SCAN+rVV10 converged them, and any other method is a single point on those. This sort of step missed our check against measurements. Against 6 measured barriers to the desorption of H₂ from Si, Ge and diamond, and of HCl and HBr from Ge, with zero-point terms added and the lowest of our mechanisms for each, r²SCAN+rVV10 was off by 0.33 eV on average (15% of their mean size), and too high in 4. On the same structures the error was 0.34 eV (15%) in HSE06-D3(BJ), 0.43 eV (19%) in rev-vdW-DF2, 0.49 eV (21%) in RPBE. Of 8 differences over 0.3 eV between those cases, r²SCAN+rVV10 had the right sign in 8, and was off by 0.63 eV (39%) on average. Most of the references rest on desorption peaks with an assumed prefactor, and are uncertain by about 15%. The largest misses, on diamond, are each for one mechanism. RPBE has no dispersion term, so can put a state that dispersion binds, as it does a large adsorbed molecule, far too high. The methods' agreement is therefore also counted without it."], "members": [{"member": "GaN", "note": "Its own record lists a doubt. The program warned of one of its states in rev-vdW-DF2 and RPBE.", "r²SCAN+rVV10": 3.81, "HSE06-D3(BJ)": 4.14, "rev-vdW-DF2": 3.86, "RPBE": 3.51}, {"member": "InN", "note": "Its own record lists a doubt.", "r²SCAN+rVV10": 3.76, "HSE06-D3(BJ)": 4.04, "rev-vdW-DF2": 3.81, "RPBE": 3.5}], "agreement": {"margin": 0.03, "all methods but RPBE": {"on_each_member's_sign": {"agree": 2, "disagree": 0}, "on_each_pair's_order": {"agree": 1, "disagree": 0}}, "all methods": {"on_each_member's_sign": {"agree": 2, "disagree": 0}, "on_each_pair's_order": {"agree": 0, "disagree": 0, "too_close_to_tell": 1}}, "HSE06-D3(BJ) against r²SCAN+rVV10": {"on_each_member's_sign": {"agree": 2, "disagree": 0}, "on_each_pair's_order": {"agree": 1, "disagree": 0}, "mean_difference": 0.305, "mean_absolute_difference_as_percent_of_the_mean_size": 8.1, "mean_absolute_difference_in_changes_between_members_as_percent_of_their_mean_size": 100.0}, "rev-vdW-DF2 against r²SCAN+rVV10": {"on_each_member's_sign": {"agree": 2, "disagree": 0}, "on_each_pair's_order": {"agree": 1, "disagree": 0}, "mean_difference": 0.05, "mean_absolute_difference_as_percent_of_the_mean_size": 1.3, "mean_absolute_difference_in_changes_between_members_as_percent_of_their_mean_size": 0.0}, "RPBE against r²SCAN+rVV10": {"on_each_member's_sign": {"agree": 2, "disagree": 0}, "on_each_pair's_order": {"agree": 0, "disagree": 0, "too_close_to_tell": 1}, "mean_difference": -0.28, "mean_absolute_difference_as_percent_of_the_mean_size": 7.4, "mean_absolute_difference_in_changes_between_members_as_percent_of_their_mean_size": 80.0}}}, {"quantity": "the largest rise on the whole way from the reactants to the products, any desorption included, in eV", "methods_and_checks": ["Plane-wave PAW DFT on slabs in the DFT code, with no zero-point terms. A learned potential proposed the structures, r²SCAN+rVV10 converged them, and any other method is a single point on those. This sort of step missed our check against measurements. Against 6 measured barriers to the desorption of H₂ from Si, Ge and diamond, and of HCl and HBr from Ge, with zero-point terms added and the lowest of our mechanisms for each, r²SCAN+rVV10 was off by 0.33 eV on average (15% of their mean size), and too high in 4. On the same structures the error was 0.34 eV (15%) in HSE06-D3(BJ), 0.43 eV (19%) in rev-vdW-DF2, 0.49 eV (21%) in RPBE. Of 8 differences over 0.3 eV between those cases, r²SCAN+rVV10 had the right sign in 8, and was off by 0.63 eV (39%) on average. Most of the references rest on desorption peaks with an assumed prefactor, and are uncertain by about 15%. The largest misses, on diamond, are each for one mechanism. RPBE has no dispersion term, so can put a state that dispersion binds, as it does a large adsorbed molecule, far too high. The methods' agreement is therefore also counted without it."], "members": [{"member": "GaN", "note": "Its own record lists a doubt.", "r²SCAN+rVV10": 3.83, "HSE06-D3(BJ)": 4.2, "rev-vdW-DF2": 3.92, "RPBE": 3.51}, {"member": "InN", "note": "Its own record lists a doubt.", "r²SCAN+rVV10": 3.78, "HSE06-D3(BJ)": 4.09, "rev-vdW-DF2": 3.85, "RPBE": 3.5}], "agreement": {"margin": 0.03, "all methods but RPBE": {"on_each_member's_sign": {"agree": 2, "disagree": 0}, "on_each_pair's_order": {"agree": 1, "disagree": 0}}, "all methods": {"on_each_member's_sign": {"agree": 2, "disagree": 0}, "on_each_pair's_order": {"agree": 0, "disagree": 0, "too_close_to_tell": 1}}, "HSE06-D3(BJ) against r²SCAN+rVV10": {"on_each_member's_sign": {"agree": 2, "disagree": 0}, "on_each_pair's_order": {"agree": 1, "disagree": 0}, "mean_difference": 0.34, "mean_absolute_difference_as_percent_of_the_mean_size": 8.9, "mean_absolute_difference_in_changes_between_members_as_percent_of_their_mean_size": 120.0}, "rev-vdW-DF2 against r²SCAN+rVV10": {"on_each_member's_sign": {"agree": 2, "disagree": 0}, "on_each_pair's_order": {"agree": 1, "disagree": 0}, "mean_difference": 0.08, "mean_absolute_difference_as_percent_of_the_mean_size": 2.1, "mean_absolute_difference_in_changes_between_members_as_percent_of_their_mean_size": 40.0}, "RPBE against r²SCAN+rVV10": {"on_each_member's_sign": {"agree": 2, "disagree": 0}, "on_each_pair's_order": {"agree": 0, "disagree": 0, "too_close_to_tell": 1}, "mean_difference": -0.3, "mean_absolute_difference_as_percent_of_the_mean_size": 7.9, "mean_absolute_difference_in_changes_between_members_as_percent_of_their_mean_size": 80.0}}}, {"quantity": "the reaction energy, in eV", "methods_and_checks": ["Plane-wave PAW DFT on slabs in the DFT code, with no zero-point terms. A learned potential proposed the structures, r²SCAN+rVV10 converged them, and any other method is a single point on those. This sort of step missed our check against measurements. Against 6 measured barriers to the desorption of H₂ from Si, Ge and diamond, and of HCl and HBr from Ge, with zero-point terms added and the lowest of our mechanisms for each, r²SCAN+rVV10 was off by 0.33 eV on average (15% of their mean size), and too high in 4. On the same structures the error was 0.34 eV (15%) in HSE06-D3(BJ), 0.43 eV (19%) in rev-vdW-DF2, 0.49 eV (21%) in RPBE. Of 8 differences over 0.3 eV between those cases, r²SCAN+rVV10 had the right sign in 8, and was off by 0.63 eV (39%) on average. Most of the references rest on desorption peaks with an assumed prefactor, and are uncertain by about 15%. The largest misses, on diamond, are each for one mechanism. RPBE has no dispersion term, so can put a state that dispersion binds, as it does a large adsorbed molecule, far too high. The methods' agreement is therefore also counted without it."], "members": [{"member": "GaN", "note": "Its own record lists a doubt.", "r²SCAN+rVV10": 3.83, "HSE06-D3(BJ)": 4.2, "rev-vdW-DF2": 3.92, "RPBE": 3.04}, {"member": "InN", "note": "Its own record lists a doubt.", "r²SCAN+rVV10": 3.78, "HSE06-D3(BJ)": 4.09, "rev-vdW-DF2": 3.85, "RPBE": 3.06}], "agreement": {"margin": 0.03, "all methods but RPBE": {"on_each_member's_sign": {"agree": 2, "disagree": 0}, "on_each_pair's_order": {"agree": 1, "disagree": 0}}, "all methods": {"on_each_member's_sign": {"agree": 2, "disagree": 0}, "on_each_pair's_order": {"agree": 0, "disagree": 0, "too_close_to_tell": 1}}, "HSE06-D3(BJ) against r²SCAN+rVV10": {"on_each_member's_sign": {"agree": 2, "disagree": 0}, "on_each_pair's_order": {"agree": 1, "disagree": 0}, "mean_difference": 0.34, "mean_absolute_difference_as_percent_of_the_mean_size": 8.9, "mean_absolute_difference_in_changes_between_members_as_percent_of_their_mean_size": 120.0}, "rev-vdW-DF2 against r²SCAN+rVV10": {"on_each_member's_sign": {"agree": 2, "disagree": 0}, "on_each_pair's_order": {"agree": 1, "disagree": 0}, "mean_difference": 0.08, "mean_absolute_difference_as_percent_of_the_mean_size": 2.1, "mean_absolute_difference_in_changes_between_members_as_percent_of_their_mean_size": 40.0}, "RPBE against r²SCAN+rVV10": {"on_each_member's_sign": {"agree": 2, "disagree": 0}, "on_each_pair's_order": {"agree": 0, "disagree": 0, "too_close_to_tell": 1}, "mean_difference": -0.755, "mean_absolute_difference_as_percent_of_the_mean_size": 19.8, "mean_absolute_difference_in_changes_between_members_as_percent_of_their_mean_size": 140.0}}}]}